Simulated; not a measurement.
{"formula": "Si2Se3S", "space_group": "Cm", "property": "refractive index and optical absorption", "method": {"name": "r²SCAN+rVV10 by independent particles, moved to HSE06's gap, without excitons, local fields, phonons or spin–orbit coupling", "program": "dft", "known_error": "In our tests on 54 crystals with direct gaps over 1.2 eV, it missed the refractive index measured below the gap by 3% on average, while Abbe numbers were about a quarter too high, and absorption near the edge was often only half the measured."}, "notes": ["Local fields would lower the index and the absorption most for light polarised perpendicular to its chains.", "The onsets share the error of HSE06's gap. In our tests on 150 semiconductors to which it gave 1 to 4 eV, HSE06 missed the measured gap by 0.3 eV on average, and was up to about 1 eV too narrow in ionic ones.", "Coordinates of k are in the reciprocal axes of the conventional cell.", "The remaining notes are on the crystal's structure and ground state.", "The gap in r²SCAN+rVV10 is typically 20 to 30% too narrow, by our tests."], "structure": {"cell": {"a": 11.294, "b": 5.759, "c": 5.855, "beta": 121.01}, "sites": [["Si", "4b", 0, 0.2467, 0], ["Se", "2a", 0.1248, 0, 0.3472], ["Se", "2a", 0.3727, 0, 0.0863], ["Se", "2a", 0.6225, 0, 0.9012], ["S", "2a", 0.8865, 0, 0.6876]], "relaxed_in": "r²SCAN+rVV10", "starting_structure": "a calculated one from the Open Quantum Materials Database"}, "values": {"refractive_index_at_long_wavelengths": 2.22, "electronic_permittivity": 4.95, "refractive_index_at_589_nm": 2.31, "refractive_index_at_589_nm_by_polarisation": {"at 43° from c": 2.19, "at 12° from a": 2.26, "along b": 2.48}, "birefringence_at_long_wavelengths": 0.263, "birefringence_at_589_nm": 0.293, "abbe_number": 19, "onset_of_direct_absorption_at_1_per_μm_eV": 3.63, "onset_above_band_gap_eV": 0.73, "onset_of_direct_absorption_at_10_per_μm_eV": 4.17, "direct_absorption_at_589_nm_per_μm": 0, "efficiency_of_an_ideal_solar_cell_0.5_μm_thick_by_direct_absorption_percent": 0.9}, "ground_state": {"method": "r²SCAN+rVV10", "program": "dft", "energy_above_hull_meV_per_atom": 17, "magnetic_order": "none"}, "notes_on_the_results": {"notes": ["Every transition is moved up by 0.65 eV, which makes the least direct gap 3.15 eV, as in HSE06. The band gap in HSE06 is 2.90 eV, and without phonons nothing is absorbed between the two.", "The transition across r²SCAN+rVV10's least direct gap, at the zone-boundary point k = (1, 0, 0), is weak: its Kane energy 2|p|²/m is 0.01 eV, as a mean over polarisations. The first transition at that point whose mean Kane energy is 1 eV or more lies 1.46 eV higher.", "Direct absorption that is under 1 per μm, but can still matter in a thick piece, begins at the least direct gap of 3.15 eV.", "Some polarisation reaches 1 per μm at 3.50 eV, and at 3.74 eV all of them do, a spread of 0.24 eV.", "Up to 10 eV, the mean ε₂, smoothed, has peaks of 8.6 at 6.0 eV and 10 at 7.5 eV.", "Sunlight (AM1.5G) offers 2.5 mA/cm² above the band gap of 2.90 eV, of which a film 500 nm thick on a mirror, with no reflection at its front, absorbs 0.4. With only the radiative loss of a perfect absorber with that gap, a film's efficiency would be 0.9%."]}, "run_times": {"this_property": ["HSE06 single point with band energies (6 atoms, 60 k-points, bands at 3 k-points): 2.1 min on 16 vCPUs (AMD EPYC).", "r²SCAN+rVV10 single point with independent-particle optics, 2 runs (6 atoms, 120 k-points): 28 s (1 k-point for the optics, 12 empty bands) and 4.1 min (30 empty bands) on 4 vCPUs (Intel Xeon).", "Together these used 52 vCPU-minutes."]}}